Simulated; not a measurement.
{"material": "amorphous Al₀.₆Dy₀.₄O₁.₅ on GaN", "family": "amorphous insulators on GaN and silicon carbide", "design": {"channel": "GaN", "host": "Al", "guest": "Dy", "share": 0.4, "nitrogen": 0}, "what": "one periodic stack of amorphous Al₀.₆Dy₀.₄O₁.₅ and GaN(0001), with two interfaces", "formula": "Al29Dy19Ga120H18N120O81", "method": "Quenched from the melt with the learned potential PET-MAD, and partly relaxed in r²SCAN (our DFT code) with the channel's inner planes held. The barriers use this stack's line-up, HSE06 edges for the channel, and dielectric-dependent PBE0 edges for the vibrating glass. The channel is two mirrored halves, whose backs are capped with hydrogen and face each other across a gap.", "check_against_measurements": {"summary": "Barriers for holes were compared with 18 photoemission values from three groups, mostly of simple oxides on GaN. A change of insulator within one group's values was 0.63 eV off, against 1.03 eV for predicting no change, but among the metal oxides alone it was hardly better than predicting no change. Barriers for electrons failed the same check (1.6 eV off, no better than no change), and oxynitrides, the interface's own dipole and the other properties are unchecked.", "properties": {"barrier for holes": {"bar": "missed, with an error in a change of 0.63 eV, where 0.5 was allowed and predicting no change gives 1.03", "least_change_taken_as_resolved": "0.65 eV"}}, "failed": {"barrier for electrons": "an error in a change of 1.63 eV, against a bar of 0.50 and 1.60 for predicting no change"}}, "known_limit": "Against 12 measured cases on GaN and SiC, ten of this method's conduction edges were within about 0.8 eV, as often high as low. MgO's was about 3 eV too low, and that of an oxide of Al and Ti 1.5 eV too high. So a change in the barrier for electrons between insulators was no better than predicting none. Where our DFT code holds a lanthanide's 4f shell in the core, it uses pslibrary's PAW files with an added f projector. That projector was set by agreement with VASP, so a repeat in VASP isn't wholly independent.", "caveats": ["The learned potential treated Dy as Y. DFT has Dy with its 4f shell in the core, so the edges leave out any 4f levels.", "By our own rule, a cell is partly crystallised if its cations' strongest Bragg peak is over half a perfect crystal's. Glassy ones have 0.15 to 0.4 of it, and some lie between.", "The hybrid's gaps of these glasses can miss those of real films by about 2 eV either way. Silica's is 9.9 eV against a measured 8.9 (Afanas'ev and Stesmans, 2000), and MgO's barriers on GaN are 2.3 eV for holes and 0.1 for electrons, against a measured 1.2 and 2.8 (Supardan and colleagues, 2019)."], "against_photoemission": "This very pair wasn't compared. In the check's Al₂O₃ on GaN, the insulator's conduction edge over the channel's valence edge is 0.13 eV above the median of 3 series of measurements (whose values span 0.8 eV), and the barrier for holes is within 0.1 eV of the median of 2 series of measurements (whose values span 0.8 eV). In the check's Al₀.₆₄Ti₀.₃₆O₁.₆₈ on GaN, the insulator's conduction edge over the channel's valence edge is 1.55 eV above one group's measured value, and the barrier for holes is 0.66 eV above one group's measured value. This design may miss by another amount.", "quench_ps": 13.8, "partly_crystallised": false, "strongest_bragg_peak_of_the_cations": 0.177, "barriers_ev": {"electrons": 1.567, "holes": 1.805}, "r2scan_gap_at_one_k_point_ev": 2.331, "largest_force_left_ev_angstrom": 0.075, "structure_from_learned_potential": {"lattice_angstrom": [[9.567, 5.524, 0.0], [-9.567, 5.524, 0.0], [0.0, 0.0, 46.373]], "sites_fractional": [["Ga", 0.0048, 0.5036, 0.6059], ["Ga", 0.1719, 0.8365, 0.6035], ["Ga", 0.006, 0.0047, 0.6033], ["Ga", 0.1722, 0.3389, 0.6055], ["Ga", 0.3387, 0.6667, 0.6046], ["Ga", 0.3359, 0.1683, 0.6041], ["Ga", 0.5053, 0.5016, 0.6068], ["Ga", 0.6747, 0.8353, 0.6024], ["Ga", 0.5039, 0.9996, 0.6004], ["Ga", 0.6691, 0.3333, 0.6065], ["Ga", 0.8405, 0.6706, 0.6083], ["Ga", 0.8364, 0.1663, 0.6053], ["N", 0.1726, 0.6689, 0.5916], ["N", 0.3369, 0.0029, 0.5897], ["N", 0.1726, 0.173, 0.5911], ["N", 0.3401, 0.5022, 0.5911], ["N", 0.504, 0.832, 0.5899], ["N", 0.5033, 0.335, 0.5918], ["N", 0.6726, 0.6655, 0.592], ["N", 0.8396, 0.003, 0.59], ["N", 0.6716, 0.17, 0.5907], ["N", 0.8355, 0.5015, 0.593], ["N", 0.0024, 0.8339, 0.5909], ["N", 0.0044, 0.3369, 0.5916], ["Ga", 0.1674, 0.6665, 0.5492], ["Ga", 0.3331, 0.0004, 0.5481], ["Ga", 0.1676, 0.168, 0.5489], ["Ga", 0.3345, 0.5, 0.5492], ["Ga", 0.5002, 0.8322, 0.5482], ["Ga", 0.5008, 0.334, 0.5495], ["Ga", 0.6675, 0.6655, 0.5496], ["Ga", 0.8343, 0.001, 0.5485], ["Ga", 0.6685, 0.1684, 0.5488], ["Ga", 0.8334, 0.5005, 0.5501], ["Ga", 0.9992, 0.8325, 0.5491], ["Ga", 0.0008, 0.3339, 0.5495], ["N", 0.0, 0.5, 0.5352], ["N", 0.1667, 0.8333, 0.5352], ["N", 0.0, 0.0, 0.5352], ["N", 0.1667, 0.3333, 0.5352], ["N", 0.3333, 0.6667, 0.5352], ["N", 0.3333, 0.1667, 0.5352], ["N", 0.5, 0.5, 0.5352], ["N", 0.6667, 0.8333, 0.5352], ["N", 0.5, 0.0, 0.5352], ["N", 0.6667, 0.3333, 0.5352], ["N", 0.8333, 0.6667, 0.5352], ["N", 0.8333, 0.1667, 0.5352], ["Ga", 0.0, 0.5, 0.493], ["Ga", 0.1667, 0.8333, 0.493], ["Ga", 0.0, 0.0, 0.493], ["Ga", 0.1667, 0.3333, 0.493], ["Ga", 0.3333, 0.6667, 0.493], ["Ga", 0.3333, 0.1667, 0.493], ["Ga", 0.5, 0.5, 0.493], ["Ga", 0.6667, 0.8333, 0.493], ["Ga", 0.5, 0.0, 0.493], ["Ga", 0.6667, 0.3333, 0.493], ["Ga", 0.8333, 0.6667, 0.493], ["Ga", 0.8333, 0.1667, 0.493], ["N", 0.1667, 0.6667, 0.4792], ["N", 0.3333, 1.0, 0.4792], ["N", 0.1667, 0.1667, 0.4792], ["N", 0.3333, 0.5, 0.4792], ["N", 0.5, 0.8333, 0.4792], ["N", 0.5, 0.3333, 0.4792], ["N", 0.6667, 0.6667, 0.4792], ["N", 0.8333, 1.0, 0.4792], ["N", 0.6667, 0.1667, 0.4792], ["N", 0.8333, 0.5, 0.4792], ["N", 0.0, 0.8333, 0.4792], ["N", 1.0, 0.3333, 0.4792], ["Ga", 0.1667, 0.6667, 0.437], ["Ga", 0.3333, 1.0, 0.437], ["Ga", 0.1667, 0.1667, 0.437], ["Ga", 0.3333, 0.5, 0.437], ["Ga", 0.5, 0.8333, 0.437], ["Ga", 0.5, 0.3333, 0.437], ["Ga", 0.6667, 0.6667, 0.437], ["Ga", 0.8333, 1.0, 0.437], ["Ga", 0.6667, 0.1667, 0.437], ["Ga", 0.8333, 0.5, 0.437], ["Ga", 0.0, 0.8333, 0.437], ["Ga", 1.0, 0.3333, 0.437], ["N", 0.0, 0.5, 0.4232], ["N", 0.1667, 0.8333, 0.4232], ["N", 0.0, 0.0, 0.4232], ["N", 0.1667, 0.3333, 0.4232], ["N", 0.3333, 0.6667, 0.4232], ["N", 0.3333, 0.1667, 0.4232], ["N", 0.5, 0.5, 0.4232], ["N", 0.6667, 0.8333, 0.4232], ["N", 0.5, 0.0, 0.4232], ["N", 0.6667, 0.3333, 0.4232], ["N", 0.8333, 0.6667, 0.4232], ["N", 0.8333, 0.1667, 0.4232], ["Ga", 0.0, 0.5, 0.381], ["Ga", 0.1667, 0.8333, 0.381], ["Ga", 0.0, 0.0, 0.381], ["Ga", 0.1667, 0.3333, 0.381], ["Ga", 0.3333, 0.6667, 0.381], ["Ga", 0.3333, 0.1667, 0.381], ["Ga", 0.5, 0.5, 0.381], ["Ga", 0.6667, 0.8333, 0.381], ["Ga", 0.5, 0.0, 0.381], ["Ga", 0.6667, 0.3333, 0.381], ["Ga", 0.8333, 0.6667, 0.381], ["Ga", 0.8333, 0.1667, 0.381], ["N", 0.1667, 0.6667, 0.3672], ["N", 0.3333, 1.0, 0.3672], ["N", 0.1667, 0.1667, 0.3672], ["N", 0.3333, 0.5, 0.3672], ["N", 0.5, 0.8333, 0.3672], ["N", 0.5, 0.3333, 0.3672], ["N", 0.6667, 0.6667, 0.3672], ["N", 0.8333, 1.0, 0.3672], ["N", 0.6667, 0.1667, 0.3672], ["N", 0.8333, 0.5, 0.3672], ["N", 0.0, 0.8333, 0.3672], ["N", 1.0, 0.3333, 0.3672], ["H", 0.3333, 1.0, 0.3452], ["H", 0.1667, 0.1667, 0.3452], ["H", 0.3333, 0.5, 0.3452], ["H", 0.5, 0.8333, 0.3452], ["H", 0.6667, 0.6667, 0.3452], ["H", 0.6667, 0.1667, 0.3452], ["H", 0.8333, 0.5, 0.3452], ["H", 0.0, 0.8333, 0.3452], ["H", 1.0, 0.3333, 0.3452], ["Ga", 0.0019, 0.4992, 0.0002], ["Ga", 0.1683, 0.8345, 0.0012], ["Ga", 0.9981, 0.9987, 0.002], ["Ga", 0.1596, 0.3296, 0.9972], ["Ga", 0.3279, 0.6644, 0.9984], ["Ga", 0.3339, 0.1674, 0.9986], ["Ga", 0.5019, 0.5061, 0.0008], ["Ga", 0.6644, 0.8296, 0.0017], ["Ga", 0.5008, 0.9968, 0.9982], ["Ga", 0.6604, 0.3298, 0.9981], ["Ga", 0.8335, 0.6673, 0.0039], ["Ga", 0.8314, 0.1652, 1.0], ["N", 0.1643, 0.6659, 0.0142], ["N", 0.3363, 0.0024, 0.0133], ["N", 0.1659, 0.167, 0.0128], ["N", 0.3272, 0.4967, 0.0126], ["N", 0.4967, 0.8286, 0.0137], ["N", 0.499, 0.3353, 0.0132], ["N", 0.6678, 0.667, 0.0157], ["N", 0.831, 0.9989, 0.0147], ["N", 0.6648, 0.1666, 0.0126], ["N", 0.8308, 0.4957, 0.0134], ["N", 0.0008, 0.8343, 0.0154], ["N", 0.9981, 0.3318, 0.0135], ["Ga", 0.1667, 0.6665, 0.056], ["Ga", 0.3344, 0.001, 0.0555], ["Ga", 0.1674, 0.1676, 0.0554], ["Ga", 0.3319, 0.4996, 0.0551], ["Ga", 0.499, 0.8326, 0.0556], ["Ga", 0.5002, 0.3335, 0.0554], ["Ga", 0.6664, 0.6667, 0.0571], ["Ga", 0.833, 0.9999, 0.0564], ["Ga", 0.6662, 0.1667, 0.0552], ["Ga", 0.8328, 0.4983, 0.0558], ["Ga", 0.0007, 0.8339, 0.0569], ["Ga", 0.0003, 0.333, 0.0556], ["N", 0.0, 0.5, 0.0698], ["N", 0.1667, 0.8333, 0.0698], ["N", 0.0, 0.0, 0.0698], ["N", 0.1667, 0.3333, 0.0698], ["N", 0.3333, 0.6667, 0.0698], ["N", 0.3333, 0.1667, 0.0698], ["N", 0.5, 0.5, 0.0698], ["N", 0.6667, 0.8333, 0.0698], ["N", 0.5, 0.0, 0.0698], ["N", 0.6667, 0.3333, 0.0698], ["N", 0.8333, 0.6667, 0.0698], ["N", 0.8333, 0.1667, 0.0698], ["Ga", 0.0, 0.5, 0.112], ["Ga", 0.1667, 0.8333, 0.112], ["Ga", 0.0, 0.0, 0.112], ["Ga", 0.1667, 0.3333, 0.112], ["Ga", 0.3333, 0.6667, 0.112], ["Ga", 0.3333, 0.1667, 0.112], ["Ga", 0.5, 0.5, 0.112], ["Ga", 0.6667, 0.8333, 0.112], ["Ga", 0.5, 0.0, 0.112], ["Ga", 0.6667, 0.3333, 0.112], ["Ga", 0.8333, 0.6667, 0.112], ["Ga", 0.8333, 0.1667, 0.112], ["N", 0.1667, 0.6667, 0.1258], ["N", 0.3333, 1.0, 0.1258], ["N", 0.1667, 0.1667, 0.1258], ["N", 0.3333, 0.5, 0.1258], ["N", 0.5, 0.8333, 0.1258], ["N", 0.5, 0.3333, 0.1258], ["N", 0.6667, 0.6667, 0.1258], ["N", 0.8333, 1.0, 0.1258], ["N", 0.6667, 0.1667, 0.1258], ["N", 0.8333, 0.5, 0.1258], ["N", 0.0, 0.8333, 0.1258], ["N", 1.0, 0.3333, 0.1258], ["Ga", 0.1667, 0.6667, 0.168], ["Ga", 0.3333, 1.0, 0.168], ["Ga", 0.1667, 0.1667, 0.168], ["Ga", 0.3333, 0.5, 0.168], ["Ga", 0.5, 0.8333, 0.168], ["Ga", 0.5, 0.3333, 0.168], ["Ga", 0.6667, 0.6667, 0.168], ["Ga", 0.8333, 1.0, 0.168], ["Ga", 0.6667, 0.1667, 0.168], ["Ga", 0.8333, 0.5, 0.168], ["Ga", 0.0, 0.8333, 0.168], ["Ga", 1.0, 0.3333, 0.168], ["N", 0.0, 0.5, 0.1818], ["N", 0.1667, 0.8333, 0.1818], ["N", 0.0, 0.0, 0.1818], ["N", 0.1667, 0.3333, 0.1818], ["N", 0.3333, 0.6667, 0.1818], ["N", 0.3333, 0.1667, 0.1818], ["N", 0.5, 0.5, 0.1818], ["N", 0.6667, 0.8333, 0.1818], ["N", 0.5, 0.0, 0.1818], ["N", 0.6667, 0.3333, 0.1818], ["N", 0.8333, 0.6667, 0.1818], ["N", 0.8333, 0.1667, 0.1818], ["Ga", 0.0, 0.5, 0.224], ["Ga", 0.1667, 0.8333, 0.224], ["Ga", 0.0, 0.0, 0.224], ["Ga", 0.1667, 0.3333, 0.224], ["Ga", 0.3333, 0.6667, 0.224], ["Ga", 0.3333, 0.1667, 0.224], ["Ga", 0.5, 0.5, 0.224], ["Ga", 0.6667, 0.8333, 0.224], ["Ga", 0.5, 0.0, 0.224], ["Ga", 0.6667, 0.3333, 0.224], ["Ga", 0.8333, 0.6667, 0.224], ["Ga", 0.8333, 0.1667, 0.224], ["N", 0.1667, 0.6667, 0.2378], ["N", 0.3333, 1.0, 0.2378], ["N", 0.1667, 0.1667, 0.2378], ["N", 0.3333, 0.5, 0.2378], ["N", 0.5, 0.8333, 0.2378], ["N", 0.5, 0.3333, 0.2378], ["N", 0.6667, 0.6667, 0.2378], ["N", 0.8333, 1.0, 0.2378], ["N", 0.6667, 0.1667, 0.2378], ["N", 0.8333, 0.5, 0.2378], ["N", 0.0, 0.8333, 0.2378], ["N", 1.0, 0.3333, 0.2378], ["H", 0.3333, 1.0, 0.2598], ["H", 0.1667, 0.1667, 0.2598], ["H", 0.3333, 0.5, 0.2598], ["H", 0.5, 0.8333, 0.2598], ["H", 0.6667, 0.6667, 0.2598], ["H", 0.6667, 0.1667, 0.2598], ["H", 0.8333, 0.5, 0.2598], ["H", 0.0, 0.8333, 0.2598], ["H", 1.0, 0.3333, 0.2598], ["Dy", 0.9901, 0.334, 0.6673], ["O", 0.4298, 0.1584, 0.7875], ["Dy", 0.6298, 0.3398, 0.9064], ["O", 0.8881, 0.2867, 0.7104], ["Dy", 0.0947, 0.9441, 0.7403], ["O", 0.7305, 0.4476, 0.8559], ["O", 0.7662, 0.6681, 0.8111], ["O", 0.1463, 0.4771, 0.9035], ["O", 0.6495, 0.6427, 0.8562], ["O", 0.9908, 0.5335, 0.7853], ["O", 0.4715, 0.1288, 0.8992], ["O", 0.0311, 0.0146, 0.6428], ["Al", 0.1934, 0.701, 0.8493], ["O", 0.3453, 0.8574, 0.9133], ["O", 0.1411, 0.5197, 0.7358], ["Al", 0.988, 0.827, 0.9482], ["Dy", 0.6365, 0.8076, 0.7271], ["Al", 0.1404, 0.4196, 0.8682], ["O", 0.8461, 0.999, 0.7098], ["Al", 0.4407, 0.8263, 0.9407], ["O", 0.1905, 0.376, 0.645], ["O", 0.1, 0.3402, 0.7982], ["O", 0.5297, 0.7102, 0.8113], ["O", 0.8482, 0.52, 0.9143], ["O", 0.083, 0.6747, 0.8779], ["Al", 0.8382, 0.5075, 0.9514], ["O", 0.8488, 0.1688, 0.6439], ["Al", 0.8286, 0.6946, 0.7757], ["O", 0.8242, 0.2886, 0.8183], ["O", 0.6777, 0.3577, 0.9576], ["O", 0.6554, 0.9223, 0.773], ["O", 0.8763, 0.5519, 0.7018], ["Al", 0.6578, 0.5224, 0.833], ["Al", 0.2595, 0.698, 0.7378], ["O", 0.3088, 0.6818, 0.9594], ["O", 0.4529, 0.9441, 0.794], ["Al", 0.4679, 0.796, 0.7859], ["O", 0.173, 0.8523, 0.643], ["O", 0.9877, 0.4964, 0.9595], ["O", 0.671, 0.8806, 0.8639], ["Al", 0.2422, 0.4335, 0.7306], ["O", 0.6899, 0.6967, 0.6968], ["O", 0.4664, 0.0846, 0.69], ["O", 0.3327, 0.1329, 0.645], ["Al", 0.73, 0.2875, 0.8494], ["O", 0.5069, 0.9828, 0.9595], ["O", 0.0622, 0.2391, 0.8721], ["Al", 0.9987, 0.4154, 0.8095], ["O", 0.2684, 0.2088, 0.9018], ["O", 0.0115, 0.7906, 0.7798], ["O", 0.4944, 0.0087, 0.7385], ["Al", 0.6158, 0.6731, 0.9348], ["O", 0.0646, 0.0618, 0.7785], ["Al", 0.8338, 0.9665, 0.7776], ["O", 0.9342, 0.8897, 0.863], ["O", 0.0571, 0.8375, 0.9142], ["Al", 0.4296, 0.2062, 0.8234], ["O", 0.3326, 0.4175, 0.7625], ["Dy", 0.5191, 0.3741, 0.7618], ["Dy", 0.8941, 0.6864, 0.8828], ["Al", 0.3505, 0.5082, 0.6608], ["O", 0.1485, 0.7953, 0.8246], ["O", 0.0158, 0.5181, 0.6458], ["O", 0.1078, 0.5077, 0.84], ["O", 0.2238, 0.8194, 0.7585], ["Dy", 0.6598, 0.1243, 0.7853], ["Dy", 0.2861, 0.0244, 0.9251], ["O", 0.8452, 0.1419, 0.961], ["Al", 0.4937, 0.1381, 0.6546], ["O", 0.8867, 0.1445, 0.7646], ["O", 0.1461, 0.3233, 0.9569], ["O", 0.1481, 0.8435, 0.9621], ["O", 0.5324, 0.509, 0.9092], ["Al", 0.2232, 0.2386, 0.8679], ["O", 0.5527, 0.1629, 0.839], ["Al", 0.9152, 0.1612, 0.7257], ["Dy", 0.8733, 0.445, 0.7399], ["Dy", 0.0503, 0.69, 0.6749], ["O", 0.3791, 0.6765, 0.645], ["O", 0.0762, 0.914, 0.6914], ["O", 0.3436, 0.1874, 0.959], ["Dy", 0.8459, 0.8743, 0.6711], ["O", 0.5362, 0.3439, 0.7142], ["O", 0.742, 0.231, 0.8839], ["Al", 0.0813, 0.2244, 0.7712], ["O", 0.9715, 0.968, 0.9614], ["Al", 0.3723, 0.9965, 0.7666], ["O", 0.1035, 0.2489, 0.7327], ["O", 0.259, 0.15, 0.8391], ["Al", 0.818, 0.9115, 0.8866], ["O", 0.6312, 0.3055, 0.6462], ["O", 0.3193, 0.0877, 0.7394], ["O", 0.8518, 0.6672, 0.9632], ["Al", 0.8261, 0.9824, 0.948], ["O", 0.7372, 0.5353, 0.759], ["O", 0.3234, 0.4881, 0.6976], ["Dy", 0.3242, 0.5035, 0.807], ["O", 0.3055, 0.4337, 0.8566], ["O", 0.6566, 0.2614, 0.7512], ["Al", 0.5068, 0.1748, 0.7234], ["Al", 0.1658, 0.9953, 0.6581], ["O", 0.8489, 0.6812, 0.6486], ["O", 0.8426, 0.9352, 0.8138], ["Al", 0.4283, 0.9218, 0.705], ["Dy", 0.1405, 0.6636, 0.9233], ["O", 0.8626, 0.0442, 0.9122], ["Dy", 0.6655, 0.5032, 0.68], ["O", 0.7774, 0.7717, 0.913], ["O", 0.4262, 0.7276, 0.7483], ["O", 0.5184, 0.7514, 0.9187], ["Dy", 0.4778, 0.6479, 0.8773], ["O", 0.5146, 0.5431, 0.9622], ["O", 0.5003, 0.988, 0.6408], ["O", 0.6829, 0.8285, 0.9617], ["O", 0.5069, 0.3932, 0.8155], ["O", 0.2582, 0.7775, 0.7041], ["Al", 0.1278, 0.7139, 0.7901], ["Al", 0.6975, 0.7891, 0.8307], ["Dy", 0.3434, 0.3639, 0.937], ["Dy", 0.0509, 0.9421, 0.822], ["O", 0.5395, 0.8683, 0.6913], ["O", 0.6757, 0.8522, 0.6419], ["O", 0.2746, 0.6658, 0.7952], ["Dy", 0.9775, 0.2729, 0.9237], ["Al", 0.524, 0.8465, 0.6542], ["O", 0.8235, 0.8294, 0.7556], ["Dy", 0.5191, 0.9876, 0.8766], ["O", 0.3678, 0.7617, 0.8593], ["O", 0.4945, 0.4962, 0.647]]}, "structure_after_r2scan": {"lattice_angstrom": [[9.567, 5.524, 0.0], [-9.567, 5.524, 0.0], [0.0, 0.0, 46.373]], "sites_fractional": [["Ga", 0.0029, 0.5017, 0.6065], ["Ga", 0.1702, 0.835, 0.604], ["Ga", 0.0044, 0.0029, 0.6038], ["Ga", 0.1701, 0.3375, 0.6057], ["Ga", 0.3373, 0.6648, 0.6045], ["Ga", 0.3342, 0.1667, 0.6045], ["Ga", 0.5036, 0.4998, 0.607], ["Ga", 0.6735, 0.8343, 0.6027], ["Ga", 0.5027, 0.9982, 0.6007], ["Ga", 0.6669, 0.331, 0.6069], ["Ga", 0.8388, 0.6689, 0.6087], ["Ga", 0.8359, 0.1657, 0.6055], ["N", 0.1709, 0.6673, 0.5919], ["N", 0.3357, 0.0015, 0.5899], ["N", 0.1711, 0.1716, 0.5914], ["N", 0.3385, 0.5005, 0.5912], ["N", 0.5029, 0.8307, 0.59], ["N", 0.5015, 0.3332, 0.592], ["N", 0.6711, 0.6644, 0.5923], ["N", 0.8385, 0.0019, 0.5902], ["N", 0.6703, 0.1684, 0.5909], ["N", 0.8339, 0.4997, 0.5934], ["N", 0.0011, 0.8325, 0.5911], ["N", 0.0033, 0.3363, 0.5916], ["Ga", 0.167, 0.6663, 0.5494], ["Ga", 0.3329, 0.0003, 0.5483], ["Ga", 0.1674, 0.1679, 0.5491], ["Ga", 0.3343, 0.4997, 0.5493], ["Ga", 0.5, 0.8322, 0.5482], ["Ga", 0.5005, 0.3337, 0.5497], ["Ga", 0.6675, 0.6653, 0.5498], ["Ga", 0.8343, 0.001, 0.5486], ["Ga", 0.6683, 0.1684, 0.549], ["Ga", 0.8332, 0.5003, 0.5504], ["Ga", 0.999, 0.8323, 0.5493], ["Ga", 0.0007, 0.3341, 0.5496], ["N", 0.0, 0.5, 0.5352], ["N", 0.1667, 0.8333, 0.5352], ["N", 0.0, 0.0, 0.5352], ["N", 0.1667, 0.3333, 0.5352], ["N", 0.3333, 0.6667, 0.5352], ["N", 0.3333, 0.1667, 0.5352], ["N", 0.5, 0.5, 0.5352], ["N", 0.6667, 0.8333, 0.5352], ["N", 0.5, 0.0, 0.5352], ["N", 0.6667, 0.3333, 0.5352], ["N", 0.8333, 0.6667, 0.5352], ["N", 0.8333, 0.1667, 0.5352], ["Ga", 0.0, 0.5, 0.493], ["Ga", 0.1667, 0.8333, 0.493], ["Ga", 0.0, 0.0, 0.493], ["Ga", 0.1667, 0.3333, 0.493], ["Ga", 0.3333, 0.6667, 0.493], ["Ga", 0.3333, 0.1667, 0.493], ["Ga", 0.5, 0.5, 0.493], ["Ga", 0.6667, 0.8333, 0.493], ["Ga", 0.5, 0.0, 0.493], ["Ga", 0.6667, 0.3333, 0.493], ["Ga", 0.8333, 0.6667, 0.493], ["Ga", 0.8333, 0.1667, 0.493], ["N", 0.1667, 0.6667, 0.4792], ["N", 0.3333, 1.0, 0.4792], ["N", 0.1667, 0.1667, 0.4792], ["N", 0.3333, 0.5, 0.4792], ["N", 0.5, 0.8333, 0.4792], ["N", 0.5, 0.3333, 0.4792], ["N", 0.6667, 0.6667, 0.4792], ["N", 0.8333, 1.0, 0.4792], ["N", 0.6667, 0.1667, 0.4792], ["N", 0.8333, 0.5, 0.4792], ["N", 0.0, 0.8333, 0.4792], ["N", 1.0, 0.3333, 0.4792], ["Ga", 0.1667, 0.6667, 0.437], ["Ga", 0.3333, 1.0, 0.437], ["Ga", 0.1667, 0.1667, 0.437], ["Ga", 0.3333, 0.5, 0.437], ["Ga", 0.5, 0.8333, 0.437], ["Ga", 0.5, 0.3333, 0.437], ["Ga", 0.6667, 0.6667, 0.437], ["Ga", 0.8333, 1.0, 0.437], ["Ga", 0.6667, 0.1667, 0.437], ["Ga", 0.8333, 0.5, 0.437], ["Ga", 0.0, 0.8333, 0.437], ["Ga", 1.0, 0.3333, 0.437], ["N", 0.0, 0.5, 0.4232], ["N", 0.1667, 0.8333, 0.4232], ["N", 0.0, 0.0, 0.4232], ["N", 0.1667, 0.3333, 0.4232], ["N", 0.3333, 0.6667, 0.4232], ["N", 0.3333, 0.1667, 0.4232], ["N", 0.5, 0.5, 0.4232], ["N", 0.6667, 0.8333, 0.4232], ["N", 0.5, 0.0, 0.4232], ["N", 0.6667, 0.3333, 0.4232], ["N", 0.8333, 0.6667, 0.4232], ["N", 0.8333, 0.1667, 0.4232], ["Ga", 0.0, 0.5, 0.381], ["Ga", 0.1667, 0.8333, 0.381], ["Ga", 0.0, 0.0, 0.381], ["Ga", 0.1667, 0.3333, 0.381], ["Ga", 0.3333, 0.6667, 0.381], ["Ga", 0.3333, 0.1667, 0.381], ["Ga", 0.5, 0.5, 0.381], ["Ga", 0.6667, 0.8333, 0.381], ["Ga", 0.5, 0.0, 0.381], ["Ga", 0.6667, 0.3333, 0.381], ["Ga", 0.8333, 0.6667, 0.381], ["Ga", 0.8333, 0.1667, 0.381], ["N", 0.1667, 0.6667, 0.3672], ["N", 0.3333, 1.0, 0.3672], ["N", 0.1667, 0.1667, 0.3672], ["N", 0.3333, 0.5, 0.3672], ["N", 0.5, 0.8333, 0.3672], ["N", 0.5, 0.3333, 0.3672], ["N", 0.6667, 0.6667, 0.3672], ["N", 0.8333, 1.0, 0.3672], ["N", 0.6667, 0.1667, 0.3672], ["N", 0.8333, 0.5, 0.3672], ["N", 0.0, 0.8333, 0.3672], ["N", 1.0, 0.3333, 0.3672], ["H", 0.3333, 1.0, 0.3452], ["H", 0.1667, 0.1667, 0.3452], ["H", 0.3333, 0.5, 0.3452], ["H", 0.5, 0.8333, 0.3452], ["H", 0.6667, 0.6667, 0.3452], ["H", 0.6667, 0.1667, 0.3452], ["H", 0.8333, 0.5, 0.3452], ["H", 0.0, 0.8333, 0.3452], ["H", 1.0, 0.3333, 0.3452], ["Ga", 0.0006, 0.5001, 0.0001], ["Ga", 0.1679, 0.8356, 0.0015], ["Ga", 0.9974, 0.9995, 0.0017], ["Ga", 0.1569, 0.3296, 0.9969], ["Ga", 0.3263, 0.6637, 0.9985], ["Ga", 0.3325, 0.1685, 0.9991], ["Ga", 0.5, 0.5061, 0.0007], ["Ga", 0.6633, 0.8301, 0.0014], ["Ga", 0.4971, 0.9966, 0.9982], ["Ga", 0.6584, 0.33, 0.9986], ["Ga", 0.8325, 0.6682, 0.004], ["Ga", 0.8304, 0.1661, 0.9989], ["N", 0.1636, 0.6665, 0.0142], ["N", 0.335, 0.0035, 0.0137], ["N", 0.1642, 0.1671, 0.0129], ["N", 0.3259, 0.4967, 0.0127], ["N", 0.4958, 0.8293, 0.0134], ["N", 0.4979, 0.3362, 0.0134], ["N", 0.6664, 0.6676, 0.0155], ["N", 0.8302, 0.9999, 0.0142], ["N", 0.6632, 0.1659, 0.0123], ["N", 0.8295, 0.4964, 0.0136], ["N", 0.9999, 0.8351, 0.0154], ["N", 0.9957, 0.332, 0.0133], ["Ga", 0.1666, 0.6665, 0.056], ["Ga", 0.3343, 0.0012, 0.0556], ["Ga", 0.167, 0.1677, 0.0553], ["Ga", 0.3314, 0.4994, 0.055], ["Ga", 0.4988, 0.8327, 0.0555], ["Ga", 0.5, 0.3337, 0.0556], ["Ga", 0.6661, 0.6667, 0.057], ["Ga", 0.8329, 0.0003, 0.0561], ["Ga", 0.6661, 0.1664, 0.055], ["Ga", 0.8328, 0.4984, 0.0559], ["Ga", 0.0007, 0.8342, 0.0569], ["Ga", 0.9999, 0.3329, 0.0554], ["N", 0.0, 0.5, 0.0698], ["N", 0.1667, 0.8333, 0.0698], ["N", 0.0, 0.0, 0.0698], ["N", 0.1667, 0.3333, 0.0698], ["N", 0.3333, 0.6667, 0.0698], ["N", 0.3333, 0.1667, 0.0698], ["N", 0.5, 0.5, 0.0698], ["N", 0.6667, 0.8333, 0.0698], ["N", 0.5, 0.0, 0.0698], ["N", 0.6667, 0.3333, 0.0698], ["N", 0.8333, 0.6667, 0.0698], ["N", 0.8333, 0.1667, 0.0698], ["Ga", 0.0, 0.5, 0.112], ["Ga", 0.1667, 0.8333, 0.112], ["Ga", 0.0, 0.0, 0.112], ["Ga", 0.1667, 0.3333, 0.112], ["Ga", 0.3333, 0.6667, 0.112], ["Ga", 0.3333, 0.1667, 0.112], ["Ga", 0.5, 0.5, 0.112], ["Ga", 0.6667, 0.8333, 0.112], ["Ga", 0.5, 0.0, 0.112], ["Ga", 0.6667, 0.3333, 0.112], ["Ga", 0.8333, 0.6667, 0.112], ["Ga", 0.8333, 0.1667, 0.112], ["N", 0.1667, 0.6667, 0.1258], ["N", 0.3333, 1.0, 0.1258], ["N", 0.1667, 0.1667, 0.1258], ["N", 0.3333, 0.5, 0.1258], ["N", 0.5, 0.8333, 0.1258], ["N", 0.5, 0.3333, 0.1258], ["N", 0.6667, 0.6667, 0.1258], ["N", 0.8333, 1.0, 0.1258], ["N", 0.6667, 0.1667, 0.1258], ["N", 0.8333, 0.5, 0.1258], ["N", 0.0, 0.8333, 0.1258], ["N", 1.0, 0.3333, 0.1258], ["Ga", 0.1667, 0.6667, 0.168], ["Ga", 0.3333, 1.0, 0.168], ["Ga", 0.1667, 0.1667, 0.168], ["Ga", 0.3333, 0.5, 0.168], ["Ga", 0.5, 0.8333, 0.168], ["Ga", 0.5, 0.3333, 0.168], ["Ga", 0.6667, 0.6667, 0.168], ["Ga", 0.8333, 1.0, 0.168], ["Ga", 0.6667, 0.1667, 0.168], ["Ga", 0.8333, 0.5, 0.168], ["Ga", 0.0, 0.8333, 0.168], ["Ga", 1.0, 0.3333, 0.168], ["N", 0.0, 0.5, 0.1818], ["N", 0.1667, 0.8333, 0.1818], ["N", 0.0, 0.0, 0.1818], ["N", 0.1667, 0.3333, 0.1818], ["N", 0.3333, 0.6667, 0.1818], ["N", 0.3333, 0.1667, 0.1818], ["N", 0.5, 0.5, 0.1818], ["N", 0.6667, 0.8333, 0.1818], ["N", 0.5, 0.0, 0.1818], ["N", 0.6667, 0.3333, 0.1818], ["N", 0.8333, 0.6667, 0.1818], ["N", 0.8333, 0.1667, 0.1818], ["Ga", 0.0, 0.5, 0.224], ["Ga", 0.1667, 0.8333, 0.224], ["Ga", 0.0, 0.0, 0.224], ["Ga", 0.1667, 0.3333, 0.224], ["Ga", 0.3333, 0.6667, 0.224], ["Ga", 0.3333, 0.1667, 0.224], ["Ga", 0.5, 0.5, 0.224], ["Ga", 0.6667, 0.8333, 0.224], ["Ga", 0.5, 0.0, 0.224], ["Ga", 0.6667, 0.3333, 0.224], ["Ga", 0.8333, 0.6667, 0.224], ["Ga", 0.8333, 0.1667, 0.224], ["N", 0.1667, 0.6667, 0.2378], ["N", 0.3333, 1.0, 0.2378], ["N", 0.1667, 0.1667, 0.2378], ["N", 0.3333, 0.5, 0.2378], ["N", 0.5, 0.8333, 0.2378], ["N", 0.5, 0.3333, 0.2378], ["N", 0.6667, 0.6667, 0.2378], ["N", 0.8333, 1.0, 0.2378], ["N", 0.6667, 0.1667, 0.2378], ["N", 0.8333, 0.5, 0.2378], ["N", 0.0, 0.8333, 0.2378], ["N", 1.0, 0.3333, 0.2378], ["H", 0.3333, 1.0, 0.2598], ["H", 0.1667, 0.1667, 0.2598], ["H", 0.3333, 0.5, 0.2598], ["H", 0.5, 0.8333, 0.2598], ["H", 0.6667, 0.6667, 0.2598], ["H", 0.6667, 0.1667, 0.2598], ["H", 0.8333, 0.5, 0.2598], ["H", 0.0, 0.8333, 0.2598], ["H", 1.0, 0.3333, 0.2598], ["Dy", 0.9875, 0.3318, 0.6687], ["O", 0.4108, 0.1387, 0.7905], ["Dy", 0.6188, 0.3387, 0.9079], ["O", 0.8727, 0.2805, 0.711], ["Dy", 0.0953, 0.9347, 0.7411], ["O", 0.7228, 0.438, 0.8572], ["O", 0.7619, 0.6599, 0.8114], ["O", 0.136, 0.468, 0.9035], ["O", 0.6459, 0.6338, 0.856], ["O", 0.9813, 0.5205, 0.7856], ["O", 0.4886, 0.1188, 0.9024], ["O", 0.0266, 0.0091, 0.6432], ["Al", 0.1826, 0.6881, 0.8494], ["O", 0.3357, 0.846, 0.9126], ["O", 0.1357, 0.5127, 0.7356], ["Al", 0.9901, 0.8278, 0.9484], ["Dy", 0.6329, 0.8042, 0.7275], ["Al", 0.1371, 0.4106, 0.8687], ["O", 0.8316, 0.9938, 0.7095], ["Al", 0.4328, 0.8207, 0.9406], ["O", 0.1866, 0.3738, 0.6452], ["O", 0.0888, 0.3266, 0.7986], ["O", 0.5226, 0.6973, 0.811], ["O", 0.8367, 0.5149, 0.9149], ["O", 0.0716, 0.6602, 0.8777], ["Al", 0.8329, 0.5083, 0.9518], ["O", 0.85, 0.1709, 0.6441], ["Al", 0.8192, 0.6847, 0.7755], ["O", 0.8166, 0.2773, 0.8202], ["O", 0.6731, 0.358, 0.9583], ["O", 0.6549, 0.9118, 0.7729], ["O", 0.8691, 0.55, 0.7031], ["Al", 0.6543, 0.5124, 0.8331], ["Al", 0.2546, 0.6901, 0.7387], ["O", 0.3052, 0.6754, 0.9593], ["O", 0.4567, 0.937, 0.7946], ["Al", 0.466, 0.7865, 0.7859], ["O", 0.1673, 0.8475, 0.6434], ["O", 0.9841, 0.5019, 0.9599], ["O", 0.6622, 0.8708, 0.8628], ["Al", 0.2307, 0.423, 0.7296], ["O", 0.6844, 0.6915, 0.697], ["O", 0.4587, 0.0764, 0.6904], ["O", 0.3285, 0.1282, 0.6453], ["Al", 0.7291, 0.2805, 0.8522], ["O", 0.4828, 0.976, 0.9593], ["O", 0.0625, 0.2307, 0.8745], ["Al", 0.9887, 0.4016, 0.8098], ["O", 0.2868, 0.2078, 0.9017], ["O", 0.0031, 0.7768, 0.7791], ["O", 0.4887, 0.9976, 0.7386], ["Al", 0.6091, 0.6712, 0.9346], ["O", 0.059, 0.0555, 0.7771], ["Al", 0.8391, 0.9635, 0.7768], ["O", 0.927, 0.8819, 0.8626], ["O", 0.0525, 0.8275, 0.9144], ["Al", 0.4255, 0.1932, 0.826], ["O", 0.2981, 0.3826, 0.7635], ["Dy", 0.5021, 0.3499, 0.7639], ["Dy", 0.8878, 0.6791, 0.8829], ["Al", 0.3476, 0.5044, 0.6609], ["O", 0.1379, 0.783, 0.8248], ["O", 0.0108, 0.5133, 0.6466], ["O", 0.105, 0.4959, 0.8396], ["O", 0.2217, 0.8145, 0.7596], ["Dy", 0.6654, 0.1134, 0.7862], ["Dy", 0.2965, 0.0217, 0.9271], ["O", 0.8358, 0.1393, 0.9597], ["Al", 0.4896, 0.1335, 0.6553], ["O", 0.8814, 0.1395, 0.7646], ["O", 0.1397, 0.3202, 0.9573], ["O", 0.1503, 0.8484, 0.9626], ["O", 0.5225, 0.5061, 0.9092], ["Al", 0.2231, 0.2304, 0.8692], ["O", 0.5489, 0.1522, 0.8429], ["Al", 0.903, 0.1555, 0.726], ["Dy", 0.8549, 0.4346, 0.7408], ["Dy", 0.0429, 0.6851, 0.6757], ["O", 0.3771, 0.6727, 0.6449], ["O", 0.0723, 0.9101, 0.6921], ["O", 0.343, 0.1886, 0.9595], ["Dy", 0.8414, 0.8703, 0.6719], ["O", 0.5389, 0.3368, 0.715], ["O", 0.7741, 0.2505, 0.8867], ["Al", 0.0957, 0.2282, 0.7697], ["O", 0.9674, 0.9662, 0.9611], ["Al", 0.3723, 0.9891, 0.768], ["O", 0.0909, 0.2411, 0.7302], ["O", 0.2527, 0.1378, 0.8406], ["Al", 0.8081, 0.901, 0.8859], ["O", 0.6263, 0.3008, 0.6465], ["O", 0.3225, 0.0877, 0.741], ["O", 0.851, 0.6697, 0.9634], ["Al", 0.8229, 0.9811, 0.9475], ["O", 0.7192, 0.5217, 0.7603], ["O", 0.3205, 0.482, 0.6977], ["Dy", 0.3091, 0.4952, 0.8081], ["O", 0.3009, 0.4243, 0.8569], ["O", 0.6432, 0.2475, 0.754], ["Al", 0.5025, 0.1655, 0.724], ["Al", 0.1614, 0.991, 0.6587], ["O", 0.8461, 0.6774, 0.6491], ["O", 0.8389, 0.9259, 0.8132], ["Al", 0.4205, 0.9134, 0.7051], ["Dy", 0.1318, 0.6542, 0.923], ["O", 0.8493, 0.0337, 0.9112], ["Dy", 0.6603, 0.4981, 0.681], ["O", 0.7673, 0.763, 0.9121], ["O", 0.4204, 0.7148, 0.7488], ["O", 0.515, 0.7536, 0.9177], ["Dy", 0.4746, 0.6356, 0.8772], ["O", 0.5098, 0.5399, 0.9619], ["O", 0.498, 0.9846, 0.6411], ["O", 0.6776, 0.8278, 0.9612], ["O", 0.504, 0.3788, 0.8163], ["O", 0.2495, 0.7703, 0.7052], ["Al", 0.1182, 0.7024, 0.7902], ["Al", 0.6933, 0.778, 0.8298], ["Dy", 0.3311, 0.3584, 0.9375], ["Dy", 0.0458, 0.9345, 0.8222], ["O", 0.5304, 0.8586, 0.6915], ["O", 0.674, 0.8508, 0.6422], ["O", 0.2668, 0.658, 0.795], ["Dy", 0.9435, 0.2622, 0.9184], ["Al", 0.521, 0.8424, 0.6545], ["O", 0.8218, 0.8223, 0.7548], ["Dy", 0.5055, 0.9606, 0.877], ["O", 0.3564, 0.7461, 0.8593], ["O", 0.4915, 0.4926, 0.6471]]}, "definitions": "The barrier for holes is the channel's valence edge less the insulator's, and that for electrons is the insulator's conduction edge less the channel's. By our own rule, the glass's valence edge passes over one filled level for every 20 anions, which in oxides usually puts it 0.2 to 0.7 eV under the highest, and with nitrogen can put it further. Its conduction edge passes over up to as many empty levels that are spread over fewer than ten atoms.", "run_times": ["r²SCAN and HSE06 on the channel's crystal in our DFT code (4 atoms): 11 s on 16 vCPUs (Intel Xeon).", "melt, quench and vibrations of the glass with PET-MAD, 6 runs (110 atoms): 1,160 to 1,350 s each on 4 vCPUs (Intel Xeon).", "r²SCAN relaxation of the glass in our DFT code, 6 runs (110 atoms): 170 to 516 s each on 16 vCPUs (Intel Xeon).", "levels of the glass in our DFT code, once with HSE06 and twice with dielectric-dependent PBE0, 6 runs (110 atoms): 285 to 752 s each on 16 vCPUs (Intel Xeon).", "melt and quench of the insulator on the channel with PET-MAD, 10 runs (297 atoms): 552 to 1,743 s each on 16 vCPUs (AMD EPYC, Intel Xeon).", "r²SCAN relaxation of the stack in our DFT code, 10 runs (387 atoms): 544 to 1,242 s each on 16 vCPUs (Intel Xeon)."]}